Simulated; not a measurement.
{"formula": "CaAu8In2", "space_group": "C2/m", "property": "optical response and colour of a metal", "method": {"name": "r²SCAN", "program": "dft", "known_error": "In our tests on 21 metals, its reflectance near 633 nm missed the measured one by 4 percentage points in the median, but by 19 to 28 in copper, TiN and AuAl₂, and in an earlier test by 38 in VN."}, "notes": ["The spectrum is that of independent particles, without local fields or spin–orbit coupling. The free electrons' damping isn't calculated, but taken as 0.1 eV. The transitions between bands are smeared by 0.1 eV, and their lifetimes, which would smooth peaks and dips, are left out.", "A reflectance is a flat surface's at normal incidence, and the colour is that of its mirror reflection in daylight. They and ε are means over polarisations. The film is free-standing and has that mean ε, and the sunlight is AM1.5G. The sphere is far smaller than the wavelength, and a value for a range is a mean over photon energy.", "r²SCAN puts the filled d bands of Au too high, so any transitions from them begin too low, in a true metal by some tenths of an eV.", "The lowest plasmon is taken as the first energy at which ε₁ rises through zero with an ε₂ under 2, or under 5 if that zero is sharp."], "structure": {"cell": {"a": 15.513, "b": 4.135, "c": 6.836, "beta": 107.56}, "sites": [["Ca", "2a", 0, 0, 0], ["Au", "4i", 0.0944, 0, 0.4595], ["Au", "4i", 0.1769, 0, 0.9167], ["Au", "4i", 0.3567, 0, 0.7939], ["Au", "4i", 0.4589, 0, 0.2768], ["In", "4i", 0.2807, 0, 0.3402]], "relaxed_in": "r²SCAN", "starting_structure": "a calculated one from the Alexandria database"}, "values": {"unscreened_plasma_energy_of_free_electrons_eV": 5.66, "least_unscreened_plasma_energy_over_polarisations_eV": 5.01, "polarisation_of_plasmon_and_onset": "in the direction in which the crystal conducts best", "lowest_plasmon_eV": null, "interband_onset_eV": null, "reflectance_percent": {"450 nm": 72, "550 nm": 77, "633 nm": 78, "650 nm": 78}, "permittivity_at_633_nm": {"ε1": -21, "ε2": 17}, "interband_ε2": {"0.5 eV": 107, "0.75 eV": 85, "1 eV": 55, "1.25 eV": 39, "1.5 eV": 33, "2 eV": 16, "3 eV": 5.5, "5 eV": 4.7}, "plasmonic_quality_−ε1/ε2_at_633_nm": 1.2, "colour_CIELAB": {"L*": 90, "a*": -1, "b*": 4, "C*": 4}, "sunlight_absorbed_by_an_opaque_piece_percent": 23, "daylight_through_a_10_nm_film_percent": 25, "width_of_hyperbolic_range_eV": 0.0, "absorption_of_a_small_sphere_in_water_um2_per_um3": {"400 to 700 nm": 18, "700 to 1350 nm": 2.5}, "mean_interband_ε2_from_800_to_2500_nm": 61}, "ground_state": {"method": "r²SCAN", "program": "dft", "energy_above_hull_meV_per_atom": 64, "magnetic_order": "none"}, "notes_on_the_results": {"notes": ["The free electrons' plasma energy is 5.66 eV (6.1 at 35° from a, 5.8 along b and 5.0 at 17° from c). The plasmon is given for light polarised in the direction in which the crystal conducts best. That polarisation's ε₁ first rises through zero at 5.41 eV, but with an ε₂ of 4.7 that is too damped to count as a plasmon. With such a loss a zero counts only if its width is under a fifth of its energy, and this one's width is more than that energy. That polarisation has no plasmon up to 22 eV.", "For light polarised in the direction in which the crystal conducts best, the ε₂ of the transitions between bands is already over 1 at 0.3 eV, the lowest energy that is looked at, so no onset is given.", "At 633 nm, depending on the polarisation, the reflectance runs from 75 to 79%, a contrast of 3 points by the unrounded values.", "The absorption of a small sphere of it in water has no strong, clear peak between 0.5 and 5 eV, but rises to 80 μm² per μm³ by 5 eV. The sphere's plasmon needs ε₁ near −3.5 and a small ε₂.", "From 5.34 eV to 5.89 eV, ε₁ is negative for one polarisation and positive for another. But to count as hyperbolic it has to be larger in size than ε₂ in both, and no such range is 0.05 eV wide. Within that stretch it comes nearest at 5.72 eV, where ε is −0.22 + 5.0i at 23° from a and 0.19 + 4.8i along b."]}, "run_times": {"this_property": ["r²SCAN single point with independent-particle optics (11 atoms, 336 k-points, 161 bands, k·p interpolation between the k-points): 39 s on 16 vCPUs (AMD EPYC)."]}}